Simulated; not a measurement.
{"formula": "Sr2HfO4", "space_group": "I4_1/acd", "property": "refractive index and optical absorption", "method": {"name": "r²SCAN by independent particles, moved to HSE06's gap, without excitons, local fields, phonons or spin–orbit coupling", "program": "dft", "known_error": "In our tests on 54 crystals with direct gaps over 1.2 eV, it missed the refractive index measured below the gap by 3% on average, while Abbe numbers were about a quarter too high, and absorption near the edge was often only half the measured."}, "notes": ["The remaining notes are on the crystal's structure and ground state.", "The gap in r²SCAN is typically 20 to 30% too narrow, by our tests."], "caution": "The crystal's structure or ground state is in some doubt; see the notes after the results.", "structure": {"origin_choice": 2, "cell": {"a": 5.707, "c": 26.05}, "sites": [["Sr", "16d", 0, 0.25, 0.0498], ["Hf", "8a", 0, 0.25, 0.375], ["O", "16d", 0, 0.25, 0.2941], ["O", "16f", 0.2019, 0.4519, 0.125]], "relaxed_in": "r²SCAN", "starting_structure": "a calculated one from the Alexandria database"}, "values": {"refractive_index_at_long_wavelengths": 1.9, "electronic_permittivity": 3.62, "refractive_index_at_589_nm": 1.94, "refractive_index_at_589_nm_by_polarisation": {"across c": 1.92, "along c": 1.96}, "birefringence_at_long_wavelengths": 0.029, "birefringence_at_589_nm": 0.031, "abbe_number": 40, "onset_of_direct_absorption_at_1_per_μm_eV": 5.7, "onset_above_band_gap_eV": 0.17, "onset_of_direct_absorption_at_10_per_μm_eV": 6.07, "direct_absorption_at_589_nm_per_μm": 0, "efficiency_of_an_ideal_solar_cell_0.5_μm_thick_by_direct_absorption_percent": 0.0}, "ground_state": {"method": "r²SCAN", "program": "dft", "energy_above_hull_meV_per_atom": 18, "magnetic_order": "none"}, "notes_on_the_results": {"notes": ["Every transition is moved up by 0.90 eV, which makes the least direct gap 5.59 eV, as in HSE06. The band gap in HSE06 is 5.54 eV, and without phonons nothing is absorbed between the two.", "The transition across r²SCAN's least direct gap, at Γ, is allowed: its Kane energy 2|p|²/m is 1.45 eV, as a mean over polarisations (0.00 across c and 4.4 along c). Another strong transition lies only 0.14 eV higher, and isn't counted.", "Some polarisation reaches 1 per μm at 5.61 eV, and at 5.74 eV all of them do, a spread of 0.13 eV. By axis, it is first reached at 5.74 eV across c and 5.61 eV along c.", "Up to 13 eV, the mean ε₂, smoothed, has peaks of 5.3 at 7.3 eV, 4.6 at 9.3 eV and 3.8 at 11.8 eV.", "The onsets share the error of HSE06's gap. In our tests on crystals other than halides to which it gave 4 to 6 eV, HSE06 missed 14 measured band gaps by 0.4 eV on average, nearly always too narrow, and 28 edges of absorption by as much, either way.", "The remaining notes are on the crystal's structure and ground state.", "Another structure of this formula, one from the Materials Project in space group P4_2/ncm, lies 6 meV per atom below the crystal."]}, "run_times": {"this_property": ["HSE06 single point with band energies (28 atoms, 25 k-points, bands at 5 k-points): 52 s on 16 vCPUs (AMD EPYC).", "r²SCAN single point with independent-particle optics, 2 runs (28 atoms, 75 k-points): 38 s (1 k-point for the optics, 115 empty bands) and 12 min (149 empty bands) on 4 vCPUs (AMD EPYC).", "Together these used 63 vCPU-minutes."]}}